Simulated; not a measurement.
{"formula": "Pu3CSb", "space_group": "Pm-3m", "property": "electric field gradients and quadrupole couplings", "method": {"name": "r²SCAN", "program": "dft", "known_error": "In our tests on 74 crystals, none a known magnet or with a U, 83 quadrupole couplings lay typically 10% from the measured ones, but small ones can be far off, and in four salts with nearly degenerate d orbitals Fe's Mössbauer splittings were mostly 1.6 to 3 times too large."}, "notes": ["The gradients are for atoms at rest. Vzz is the tensor's principal value of largest size, in 10²¹ V/m², and η its asymmetry.", "Nothing at Pu counts as a value, since the f shell may be partly filled, and this calculation can't be relied on for which of its orbitals are filled.", "Vzz at other sites: C 0 by symmetry, Sb 0 by symmetry.", "Spin–orbit coupling is left out, which can move the gradients at and beside Pu and Sb. In our tests it moved some heavy elements' by next to nothing, and Bi's in Bi₂Se₃ by over half.", "The gradients are those of the magnetic state, whose order, uneven filling of the orbitals or slight distortion can give a site a gradient or an asymmetry that the structure's symmetry forbids.", "The remaining notes are on the crystal's structure and ground state.", "A partly filled 5f shell has several states in r²SCAN, and a calculation can end in one that is up to 0.1 eV per atom above the lowest, with another gap and another ranking of the magnetic orders. In our tests, r²SCAN's volumes for metals with moments on plutonium ran from 6% too small to 10% too large.", "The ground state's moments on plutonium are the spins alone, without the orbital moments that spin–orbit coupling brings. The real moments on plutonium, and their order, may be quite different, and in many such metals they vanish.", "DFT can miss strong correlation in the 5f bands of plutonium, so the real states at the Fermi level may be quite different.", "r²SCAN can give a metal moments that are too large, or that the real one lacks, and can choose the wrong order."], "caution": "Some of these results are doubtful; see the notes after them.", "values": {"sites": null}, "structure": {"cell": {"a": 4.924}, "sites": [["Pu", "3c", 0, 0.5, 0.5], ["C", "1b", 0.5, 0.5, 0.5], ["Sb", "1a", 0, 0, 0]], "relaxed_in": "r²SCAN", "starting_structure": "a calculated one from the Open Quantum Materials Database"}, "ground_state": {"method": "r²SCAN", "program": "dft", "energy_above_hull_meV_per_atom": 0, "magnetic_order": "ferromagnetic"}, "notes_on_the_results": {"notes": ["At Pu, Vzz = −91.0 along ⟨100⟩ (towards a neighbouring C) and η = 0.", "At another element's site that isn't called unsure, a coarser mesh of k-points may change the gradient by up to a quarter, or by 0.04 × 10²¹ V/m² where it is small.", "The remaining notes are on the crystal's structure and ground state.", "Spin–orbit coupling takes the ground state's density of states at the Fermi level from 1.94 to 1.07 per eV per atom. So large a change may come from a sharp peak, and is then unreliable."]}, "run_times": {"this_property": ["r²SCAN single point with electric field gradients, 2 runs (5 atoms, spin-polarised, 800 eV cutoff): 2.7 min (1,458 k-points) and 4.4 min (3,456 k-points) on 4 vCPUs (Intel Xeon)."]}}